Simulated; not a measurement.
{"formula": "KSb", "space_group": "P2_1/c", "property": "the gap and the moments in a hybrid functional", "method": {"name": "a hybrid functional, starting from the crystal as relaxed in r²SCAN+rVV10", "program": "dft", "settings": {"hybrid": "r2SCANh"}, "run_in": "r²SCANh", "as_run": ["The DFT code calculated the crystal as relaxed in r²SCAN+rVV10, with no atom moved, in r²SCANh, which has 10% exact exchange at every range, with the rest of exchange and correlation from r²SCAN."], "in_general": "Bands and any moments are made self-consistent in the hybrid from the ground state's magnetic order, with atoms held and without spin–orbit coupling. The less a crystal screens, the more exact exchange it needs. In our tests against 125 nonmagnetic solids' measured gaps, HSE06 was mostly nearer where PBE0 gave under 5 eV, which averaged 0.5 too wide. PBE0 was nearer above. Beyond 6.5 eV both fell short. The DFT code gives the levels and the moments, and our own scripts find the band edges among them."}, "notes": ["The DFT code calculated the crystal as relaxed in r²SCAN+rVV10, with no atom moved, in r²SCANh, which has 10% exact exchange at every range, with the rest of exchange and correlation from r²SCAN."], "structure": {"cell": {"a": 7.149, "b": 6.932, "c": 13.352, "beta": 115.02}, "sites": [["K", "4e", 0.2205, 0.0992, 0.3313], ["K", "4e", 0.2403, 0.6675, 0.5325], ["Sb", "4e", 0.3175, 0.1677, 0.6217], ["Sb", "4e", 0.3207, 0.5995, 0.2869]], "relaxed_in": "r²SCAN+rVV10", "starting_structure": "a measured one from the Crystallography Open Database"}, "values": {"band_gap_by_r²SCANh_in_eV": 1.37}, "notes_on_the_results": {"notes": ["Band gap (r²SCANh): 1.37 eV, indirect, from a point near k = (0.12, 0, 0.25) to a point near k = (0.25, 0, −0.06). At their nearest, the two edges' k-points lie 0.15 Å⁻¹ apart. The least direct gap is 1.39 eV, at a point near k = (0.23, 0, −0.01). r²SCAN+rVV10's own gap is 0.94 eV, and its least direct gap is 0.96 eV. Here k is in the reciprocal axes of the conventional cell."]}, "run_times": {"this_calculation": ["r²SCANh single point (16 atoms, 24 k-points): 17 s on 32 vCPUs (AMD EPYC).", "r²SCANh single point with band energies (16 atoms, 24 k-points, bands at 6 k-points): 30 s on 32 vCPUs (AMD EPYC).", "Together these used 25 vCPU-minutes."]}}